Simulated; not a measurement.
{"title": "HF breaking the C–C dimer bond of (*C)₂(*CH)CH, on diamond(100)-(2×1), with one H on each dimer atom", "sort": "cleavage of a dimer bond", "process": "chemical etching, by neutral molecules or atoms in a vacuum, with no ions, light or solvent", "equation": "(*C)₂(*CH)CH + HF(g) → (*C)₂CHF + *CH₂", "notation": "A star marks an atom that is bound to the rest of the solid, a dot a dangling bond, and (g) one molecule or atom in the gas.", "surface": "diamond(100)-(2×1), with one H on each dimer atom.", "molecules": ["HF, hydrogen fluoride"], "series": [{"series": "A molecule breaks one of a surface atom's bonds (the proton's relay: none; the surface: diamond(100)-(2×1), with one H on each dimer atom; the site: 1; the bond: to *CH (a dimer bond); the atom's end groups: H; the atom's bonds to the solid: 3)", "what_changes": "the etchant", "here": "HF"}, {"series": "A molecule breaks one of a surface atom's bonds (the etchant: HF; the proton's relay: none; the surface: diamond(100)-(2×1), with one H on each dimer atom; the site: 1; the atom's end groups: H; the atom's bonds to the solid: 3; the kind of bond: one to the solid)", "what_changes": "the bond", "here": "to *CH (a dimer bond)"}, {"series": "A molecule breaks one of a surface atom's bonds (the etchant: HF; the proton's relay: none; the atom's end groups: H; the atom's bonds to the solid: 3; the kind of bond: one to the solid)", "what_changes": "the surface and its site, and where an atom has unlike bonds the one that breaks", "here": "diamond(100)-(2×1), with one H on each dimer atom; site 1; (*C)₂(*CH)CH; bond to *CH (a dimer bond)"}], "method": {"slab": "The slab was cut from the bulk crystal, with 8 atomic layers and a back of H-ended dimers. The lowest 3 layers and their H are held. For this record DFT relaxed all but the 64 held atoms of the slab's 160 (C₁₂₈H₃₂), in a periodic cell of 10.06 by 10.06 Å at 90° (1.01 nm²) that is 22.5 Å high. The cell's sides and the held atoms' places were set beforehand, with our DFT code, another plane-wave PAW code.", "dft": "Plane-wave PAW DFT in VASP 6.6.1, with a cutoff of 500 eV, a 2×2 mesh of k-points shifted from Γ by 0.5 and 0.5 of a step, Gaussian smearing of 0.01 eV and a dipole correction. Each gas is one molecule in a box, at the same cutoff. The PAW datasets are VASP's C_GW_new, F_GW_new and H_GW, whose projectors are applied in real space on slabs. Structures were converged on r²SCAN+rVV10's own forces, to 0.03 eV/Å unless a doubt says otherwise, by our optimiser, in which a learned potential only chooses the next point. Each energy is then a single point from a fresh start, with its total moment held at a whole number. Where a closed shell on a slab had orbitals that polarise easily, or a narrow gap, a start with opposed moments was tried too, and a triplet if that won, if the gap was narrow or, in r²SCAN+rVV10, if one atom had filled and empty levels close together. A molecule with a small gap was tried at other total moments. Other methods began from r²SCAN+rVV10's moments, and on a slab kept an open shell's total. The lowest state is given, and that search can miss a lower one. The values in HSE06-D3(BJ), rev-vdW-DF2 and RPBE are such single points on r²SCAN+rVV10's structures, and not those methods' own minima or saddles. RPBE has no dispersion term, so can put a state that dispersion binds, as it does a large adsorbed molecule, far too high. Short launches in RPBE start each run, seed its spins, and print the charges of r²SCAN+rVV10's orbitals, which they then hold still. Their energies and forces, of which VASP can warn, aren't used. HSE06's exact exchange is on VASP's coarser grid (PRECFOCK = Fast), which by an estimate puts about 1% of such cases off by 0.02 to 0.05 eV, or over 10% of a small value.", "search": "Paths were searched with the potential PET-MAD (PET-MAD-S 1.6, learned from r²SCAN without spin), with D3(BJ) added. From 1 choice of reacting atoms it relaxed 95 poses with the bonds half made, tried to climb from 1 of them to saddles, and drove the bonds from 10 other starts, and found 3 paths, repeats included. 2 of the lowest paths were then tried in DFT. The record gives one that runs downhill from the gas if there is one, and otherwise the lowest, preferring those without side reactions. Each saddle has a negative curvature in DFT, and was followed down on both sides. A lower path, or another reaction altogether, may exist. Any barrier between the gas and the path's start wasn't searched for in DFT. Beside those counts, a second search from 21 new starts, with another learned potential, offered DFT one further path. The lowest product was also sought by a second search, from new starts.", "clusters": "A value “on a cluster” is the slab's in HSE06-D3(BJ), plus the named method's less HSE06-D3(BJ)'s on C9H15F, which is cut from each structure around the reacting atoms, with H on its 12 cut bonds. A gas is its own cluster. Those runs are PySCF's, all-electron and scalar-relativistic (X2C), with density fitting and no counterpoise correction. The functionals are in x2c-TZVPPall with added diffuse functions, and the VV10 and rVV10 terms are evaluated on densities that were converged without them. CCSD(T) is on restricted Hartree–Fock orbitals in x2c-TZVPPall, with a frozen core, and without the empty natural orbitals that MP2 and HSE06 hardly fill. MP2 adds those orbitals and the step to x2c-QZVPPall with diffuse functions, without extrapolating. Whatever the cluster leaves out, such as most of a molecule's binding by dispersion, stays the hybrid's. As a test of the cut, the change from r²SCAN+rVV10 to HSE06-D3(BJ) in the barrier differs by 0.02 eV between cluster and slab, or 1% of that value. In six steps of deposition, ωB97M-V's values on a cluster lay a mean 0.07 eV (6%) from its values on the whole slab in our DFT code, mostly binding more, and 0.19 eV (25%) for one adsorption.", "zero_point_terms": "They are harmonic, from the vibrations of 10 atoms at and around the reacting bonds, with all the others held. DFT's are from central differences of 0.03 Å, which soften the turning of an X–H, so that a free H₂'s or HF's reads up to about 200i cm⁻¹. "}, "known_errors": ["Where 17 saddles from the same search were set against experiments, mostly for small molecules on silicon and metals, r²SCAN+rVV10's energy from the gas was off by 0.38 eV on average (70% of their mean size), and too low in 16. Against seven measured activation energies of eliminations from silanes, halodisilanes and germanes in the gas, r²SCAN+rVV10 with zero-point terms was off by 0.18 eV on average (8%), and missed our mark on the changes between like reactions (0.28 eV off, or about 100% of their mean size). On those molecules ωB97M-V (7%) and CCSD(T) (5%) met our marks. The highest step of one atom's removal didn't predict the measured activation energies of eight whole etches of Si and SiO₂, and missed our mark. Three of those, all by halogens or their atoms, had a stage for which no path to a stable product was found, and the other five were off by 0.8 eV on average (about 80%). These checks, and any counts of repeated searches, are from calculations in our DFT code, another code. The quickest 26 of 28 steps that were searched afresh in both codes had the same sort of outcome, though in one a search found only a part of the path. Their r²SCAN+rVV10 barriers and other energies differed by a mean 0.018 eV (under 2%), and by at most 0.05 eV but for two reaction energies (0.13 and 0.28 eV), whose searches probably found different products. The other 2 weren't compared.", "In a random 44 steps with a whole barrier, a harder search from another seed moved that by a mean 0.04 eV (3%), and lowered no highest saddle by over 0.05 eV, but in two it found only a barrier 0.3 or 0.5 eV (5 or 48%) higher. Of eight with a partial or stray path, it lowered one by 1.05 eV (75% of those barriers' mean). Of 11 with no barrier, it gave a saddle in one. ", "Energies are electronic ones, extrapolated to no smearing, with no zero-point, thermal or entropy terms and no spin–orbit coupling. They hold for this slab and coverage, and the slab's size wasn't varied for this case."], "reacting_bonds": {"mechanism_searched": "The reacting C atom gains F, and the C atom from which it parts gains H.", "site_and_mechanism": "directly", "bonds_to_form": ["C113–F161", "C116–H162"], "bonds_to_break": ["F161–H162", "C113–C116"]}, "outcome": "One saddle was found on the path.", "values": [{"quantity": "barrier", "definition": "The energy of the saddle less that of the path's start.", "eV": {"r²SCAN+rVV10": 2.68, "CCSD(T) on a cluster": 3.28, "HSE06-D3(BJ)": 3.0, "rev-vdW-DF2": 2.56, "RPBE": 2.8, "ωB97M-V on a cluster": 3.08}, "agreement": "The slab's 3 methods with dispersion span 0.44 eV, or 16% of r²SCAN+rVV10's value.", "zero_point_term_to_add_eV": {"r²SCAN+rVV10": -0.05}}, {"quantity": "saddle's energy from the gas", "definition": "The energy of the saddle less that of the reactants apart. It's negative where the saddle lies below the gas's level.", "eV": {"r²SCAN+rVV10": 2.5, "CCSD(T) on a cluster": 3.16, "HSE06-D3(BJ)": 2.87, "rev-vdW-DF2": 2.43, "RPBE": 2.83, "ωB97M-V on a cluster": 2.95}, "agreement": "The slab's 3 methods with dispersion agree on the sign, and span 0.44 eV, or 18% of r²SCAN+rVV10's value. RPBE, without dispersion, has the same sign as r²SCAN+rVV10.", "zero_point_term_to_add_eV": {"r²SCAN+rVV10": -0.02}}, {"quantity": "reverse barrier", "definition": "The energy of the saddle less that of the path's end.", "eV": {"r²SCAN+rVV10": 1.1, "CCSD(T) on a cluster": 1.56, "HSE06-D3(BJ)": 1.34, "rev-vdW-DF2": 0.91, "RPBE": 0.74, "ωB97M-V on a cluster": 1.45}, "agreement": "The slab's 3 methods with dispersion span 0.43 eV, or 39% of r²SCAN+rVV10's value.", "zero_point_term_to_add_eV": {"r²SCAN+rVV10": -0.23}}, {"quantity": "adsorption energy", "definition": "The energy of the path's start less that of the reactants apart. It's negative where the gas binds, before it reacts. Only places near the reacting sites were searched.", "eV": {"r²SCAN+rVV10": -0.18, "CCSD(T) on a cluster": -0.12, "HSE06-D3(BJ)": -0.14, "rev-vdW-DF2": -0.13, "RPBE": 0.03, "ωB97M-V on a cluster": -0.13}, "agreement": "The slab's 3 methods with dispersion agree on the sign, and span 0.05 eV, or 28% of r²SCAN+rVV10's value.", "zero_point_term_to_add_eV": {"r²SCAN+rVV10": 0.03}}, {"quantity": "reaction energy", "definition": "The energy of the path's end less that of the reactants apart. It's negative where the step releases energy. The product is the minimum in which this path ends, and may not be the lowest.", "eV": {"r²SCAN+rVV10": 1.4, "CCSD(T) on a cluster": 1.61, "HSE06-D3(BJ)": 1.53, "rev-vdW-DF2": 1.52, "RPBE": 2.09, "ωB97M-V on a cluster": 1.5}, "agreement": "The slab's 3 methods with dispersion agree on the sign, and span 0.13 eV, or 9% of r²SCAN+rVV10's value. RPBE, without dispersion, has the same sign as r²SCAN+rVV10.", "zero_point_term_to_add_eV": {"r²SCAN+rVV10": 0.21}}], "rate_constants": {"about": "log₁₀ of rates in s⁻¹ over one saddle at one site, by harmonic transition-state theory. Each takes its method's energies, and r²SCAN+rVV10's quantum vibrations of the atoms that the zero-point terms cover, with those under 50 cm⁻¹ raised to that. The spread is that of the methods with dispersion. It isn't the whole error, since tunnelling, other paths, anharmonic motion and the other atoms' entropy are left out. None is given where a barrier is too low for the theory, or from a molecule that the method binds by under 3kT. They haven't been checked against measurements, and aren't rates of growth or etching.", "tables": [{"of": "From the gas over the saddle. It's for a free site and an ideal gas at 1 Torr, and holds while adsorbed molecules mostly desorb again. None is given where they would mostly fill the site.", "rates": [{"celsius": 25, "log10_per_second": {"r²SCAN+rVV10": -38.4, "CCSD(T) on a cluster": -49.6, "HSE06-D3(BJ)": -44.6, "rev-vdW-DF2": -37.3, "RPBE": -44.0, "ωB97M-V on a cluster": -46.0}, "spread_in_decades": 12.3}, {"celsius": 250, "log10_per_second": {"r²SCAN+rVV10": -20.4, "CCSD(T) on a cluster": -26.8, "HSE06-D3(BJ)": -23.9, "rev-vdW-DF2": -19.7, "RPBE": -23.6, "ωB97M-V on a cluster": -24.7}, "spread_in_decades": 7.1}, {"celsius": 600, "log10_per_second": {"r²SCAN+rVV10": -10.7, "CCSD(T) on a cluster": -14.5, "HSE06-D3(BJ)": -12.8, "rev-vdW-DF2": -10.3, "RPBE": -12.6, "ωB97M-V on a cluster": -13.3}, "spread_in_decades": 4.2}]}, {"of": "From the path's start over the saddle. The molecule can desorb instead, so this doesn't rank gases by how readily they react.", "rates": [{"celsius": 25, "log10_per_second": {"r²SCAN+rVV10": -32.6, "CCSD(T) on a cluster": -42.8, "HSE06-D3(BJ)": -38.1, "rev-vdW-DF2": -30.6, "RPBE": null, "ωB97M-V on a cluster": -39.4}, "spread_in_decades": 12.2}, {"celsius": 250, "log10_per_second": {"r²SCAN+rVV10": -13.6, "CCSD(T) on a cluster": null, "HSE06-D3(BJ)": null, "rev-vdW-DF2": null, "RPBE": null, "ωB97M-V on a cluster": null}}]}, {"of": "Backwards from the path's end over the saddle.", "rates": [{"celsius": 25, "log10_per_second": {"r²SCAN+rVV10": -1.3, "CCSD(T) on a cluster": -8.9, "HSE06-D3(BJ)": -5.2, "rev-vdW-DF2": 1.9, "RPBE": 4.8, "ωB97M-V on a cluster": -7.2}, "spread_in_decades": 10.8}, {"celsius": 250, "log10_per_second": {"r²SCAN+rVV10": 5.4, "CCSD(T) on a cluster": 1.1, "HSE06-D3(BJ)": 3.2, "rev-vdW-DF2": 7.3, "RPBE": 8.9, "ωB97M-V on a cluster": 2.1}, "spread_in_decades": 6.2}, {"celsius": 600, "log10_per_second": {"r²SCAN+rVV10": 9.1, "CCSD(T) on a cluster": 6.5, "HSE06-D3(BJ)": 7.8, "rev-vdW-DF2": 10.2, "RPBE": 11.2, "ωB97M-V on a cluster": 7.1}, "spread_in_decades": 3.7}]}]}, "notes": ["A separate search over sites and conformers found no product of this equation alone that lies more than 0.05 eV below this path's."], "states": {"about": "All of these are r²SCAN+rVV10's, unless a key names another method. An atom's number is its place in the cell, and a bonded neighbour is any atom within about 1.3 times the sum of the covalent radii, which at a saddle can be a mere contact. Energies count from the surface before the step, with any arriving gas far away. An imaginary wavenumber is from DFT's curvature along a direction that the optimiser's model gave, so its size is roughly a lower limit. Stiff vibrations are the harmonic ones above 1300 cm⁻¹, of the atoms around the reacting bonds alone. A slab's gap and edges are those of the whole thin slab at its k-points, surface states and underside included, so they aren't the material's own. Those points omit Γ, so they can overstate even the slab's gap, and serve only to compare states. Where a molecule has no bound empty level, its LUMO is a state of its box. The dipole is the whole cell's, and is positive where its positive end is on top. Bader's charges are from VASP's smooth valence density, in basins that critic2 found, and in tests lay up to 0.23 e from those of our DFT code (about 6% of Si's, and 10% of H's). ", "in_order": [{"state": "the surface before the step", "is": "a minimum", "lengths_Å": {"C113–C116": 1.62}, "stiff_vibrations_per_cm": [3017, 3030], "bonded_neighbours_Å": {"C113": "H145 1.10, C98 1.54, C102 1.54, C116 1.62", "C116": "H148 1.10, C97 1.54, C101 1.54, C113 1.62"}, "bader_charges_e": {"C113": 0.05, "C116": 0.0}, "gap_eV": {"r²SCAN+rVV10": 4.35, "HSE06-D3(BJ)": 4.61}, "band_edges_from_the_vacuum_eV": {"r²SCAN+rVV10": {"highest_filled": -4.66, "lowest_empty": -0.31}, "HSE06-D3(BJ)": {"highest_filled": -5.11, "lowest_empty": -0.5}}, "dipole_e_Å": 0.0}, {"state": "the arriving gas", "is": "a molecule of HF", "lengths_Å": {"F161–H162": 0.92}, "stiff_vibrations_per_cm": [4055], "bonded_neighbours_Å": {"F161": "H162 0.92", "H162": "F161 0.92"}, "bader_charges_e": {"F161": -0.77, "H162": 0.77}, "homo_lumo_gap_eV": {"r²SCAN+rVV10": 9.72, "HSE06-D3(BJ)": 10.73}}, {"state": "the path's start", "is": "a minimum", "energy_eV": -0.18, "lengths_Å": {"C113–F161": 3.42, "C116–H162": 2.43, "F161–H162": 0.93, "C113–C116": 1.63}, "stiff_vibrations_per_cm": [2982, 3002, 3916], "bonded_neighbours_Å": {"C113": "H145 1.10, C102 1.54, C98 1.54, C116 1.63", "C116": "H148 1.10, C101 1.54, C97 1.54, C113 1.63", "F161": "H162 0.93", "H162": "F161 0.93"}, "bader_charges_e": {"C113": -0.02, "C116": 0.02, "F161": -0.78, "H162": 0.76, "sum over the atoms from the gas": -0.03}, "gap_eV": {"r²SCAN+rVV10": 4.36, "HSE06-D3(BJ)": 4.66}, "dipole_e_Å": -0.36}, {"state": "the saddle", "is": "a saddle", "energy_eV": 2.5, "lengths_Å": {"C113–F161": 2.31, "C116–H162": 1.14, "F161–H162": 1.71, "C113–C116": 2.49}, "angles_deg": {"H162–F161–C113": 50, "C116–C113–F161": 71, "F161–H162–C116": 161, "C113–C116–H162": 41}, "imaginary_wavenumber_per_cm": 220, "stiff_vibrations_per_cm": [1353, 1373, 1423, 2334, 3075, 3179], "bonded_neighbours_Å": {"C113": "H145 1.08, C102 1.47, C98 1.47", "C116": "H148 1.09, H162 1.14, C97 1.51, C101 1.51", "F161": "none", "H162": "C116 1.14"}, "bader_charges_e": {"C113": -0.08, "C116": -0.11, "F161": -0.76, "H162": 0.18, "sum over the atoms from the gas": -0.57}, "gap_eV": {"r²SCAN+rVV10": 2.18, "HSE06-D3(BJ)": 3.08}, "dipole_e_Å": -0.84}, {"state": "the path's end", "is": "a minimum", "energy_eV": 1.4, "lengths_Å": {"C113–F161": 1.44, "C116–H162": 1.07, "F161–H162": 1.67, "C113–C116": 2.73}, "stiff_vibrations_per_cm": [1307, 1322, 1507, 1555, 3215, 3314, 3429], "bonded_neighbours_Å": {"C113": "H145 1.06, F161 1.44, C98 1.53, C102 1.53", "C116": "H162 1.07, H148 1.08, C101 1.52, C97 1.52", "F161": "C113 1.44", "H162": "C116 1.07"}, "bader_charges_e": {"C113": 0.41, "C116": -0.04, "F161": -0.67, "H162": 0.1, "sum over the atoms from the gas": -0.56}, "gap_eV": {"r²SCAN+rVV10": 4.36, "HSE06-D3(BJ)": 4.68}, "dipole_e_Å": -0.16}]}, "structures": {"about": "Positions in Å of the reacting groups and the atoms that hold them, with the vacuum along +z. The minima and saddles are r²SCAN+rVV10's. The slab is periodic in its plane, so two bonded atoms may be printed a cell apart.", "the path's start": "C97 6.29 6.40 12.28; C98 6.29 8.74 12.31; C101 8.81 6.40 12.29; C102 8.81 8.74 12.31; C113 7.55 8.38 13.12; C116 7.55 6.75 13.10; H145 7.54 8.82 14.12; H148 7.53 6.27 14.09; F161 8.64 7.34 16.19; H162 8.36 7.36 15.30", "the saddle": "C97 6.29 6.36 12.30; C98 6.29 8.75 12.33; C101 8.80 6.36 12.30; C102 8.80 8.76 12.32; C113 7.55 8.89 13.08; C116 7.54 6.40 13.15; H145 7.55 9.41 14.03; H148 7.54 5.61 13.91; F161 7.78 8.21 15.28; H162 7.56 7.28 13.87", "the path's end": "C97 6.29 6.35 12.30; C98 6.29 8.77 12.34; C101 8.80 6.35 12.30; C102 8.81 8.77 12.34; C113 7.55 9.00 13.18; C116 7.55 6.27 13.15; H145 7.55 10.03 13.42; H148 7.55 5.33 13.70; F161 7.55 8.55 14.55; H162 7.55 6.99 13.95"}, "run_times": ["search for the step's paths with the learned potential PET-MAD and D3(BJ) (162 atoms): 4,851 s on 16 vCPUs (AMD EPYC).", "starts for a second search with the learned potential PET-MAD and D3(BJ) (162 atoms): 507 s on 8 vCPUs (AMD EPYC).", "searches for saddles and their ends with a learned potential, and not DFT (162 atoms): 115 s on one shared H100.", "single points on a second search's paths with the learned potential PET-MAD and D3(BJ) (162 atoms): 44 s on 4 vCPUs (AMD EPYC).", "search for the lowest product with the learned potential PET-MAD and D3(BJ) (162 atoms): 319 s on 16 vCPUs (Intel Xeon).", "first guesses at the step's saddles with the learned potential PET-MAD and D3(BJ) (162 atoms): 366 s on 16 vCPUs (Intel Xeon).", "relaxations with a learned potential, and not DFT (162 atoms): 42 s on one shared H100.", "checks of the proposed structures with the learned potential PET-MAD and D3(BJ) (162 atoms): 27 s on 8 vCPUs (AMD EPYC).", "single points of a molecule or a capped cluster in HSE06-D3(BJ), ωB97M-V, r²SCAN+rVV10, in a triple-zeta basis, in PySCF, 5 runs (2 to 25 atoms): 10 to 247 s each on 8 vCPUs (AMD EPYC, Intel Xeon).", "CCSD(T) of a molecule or a capped cluster in a triple-zeta basis, with MP2 in a quadruple-zeta one, in PySCF, 4 runs (23 to 25 atoms): 481 to 1,623 s each on 16 vCPUs (AMD EPYC, Intel Xeon).", "CCSD(T) of a molecule or a capped cluster in a triple-zeta basis, with MP2 in a quadruple-zeta one, in PySCF (2 atoms): 10 s on 8 vCPUs (AMD EPYC)."]}